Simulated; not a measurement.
{"formula": "Na3GaP2", "space_group": "Ibam", "property": "relaxed structure and formation energy", "method": {"name": "r²SCAN", "program": "dft", "known_error": "On compounds other than oxides and halides in our tests, it missed measured formation enthalpies by 0.06 eV per atom and volumes by 1.6% on average. Its competing phases and elements may have used any of our builds. Put on one zero, their energies agreed within 0.13 meV per atom in nine of ten, but about one magnetic run in fifty ended in another state."}, "notes": ["A learned potential took the relaxation's first steps, and DFT finished it. No distortion of lower symmetry was looked for, except any that an order of spins or orbitals brings, so the crystal may be unstable against one.", "The hull is built from a list of measured and predicted phases of these elements, in the same method. Most of those were relaxed by a learned potential and then loosely by DFT, which in a few left the potential's cell as it was.", "A label such as Na1 counts that element's sites, in the structure's order.", "The gap in r²SCAN is typically 20 to 30% too narrow, by our tests."], "values": {"formation_energy_eV_per_atom": -0.539, "energy_above_hull_meV_per_atom": 0, "cohesive_energy_eV_per_atom": 2.68, "band_gap_eV": 1.47, "gap_is_direct": false, "least_direct_gap_eV": 1.76, "density_g_per_cm3": 2.46, "volume_Å3_per_atom": 22.56, "magnetic_order": "none", "dimensions_of_bonding": 3, "is_polar": false, "nearest_neighbours_Å": {"Ga–P": 2.43, "Na–P": 2.85}, "neighbours": {"Na1": "4 P at 2.87 Å [NaP₄, with angles of 90, 115 and 125°]", "Na2": "4 P (2 at 2.85 and 2 at 3.28 Å) and 2 Ga at 3.16 Å [NaP₄, with angles of 83, 109, 129 and 139°; 1 more P at 3.77 Å]", "Ga": "4 P at 2.43 Å [GaP₄ tetrahedron, angles 101 to 114°]", "P": "2 Ga at 2.43 Å (79° apart) and 6 Na (2 at 2.85, 2 at 2.87 and 2 at 3.28 Å)"}, "shortest_distances_of_other_pairs_Å": {"Na–Na": 3.08, "Ga–Ga": 3.08}, "lowest_mixture_of_other_formulas": [{"formula": "Na6GaP3", "space_group": "P1", "share_of_atoms": 0.833, "formation_energy_eV_per_atom": -0.539, "structure_is_from": "the Materials Project"}, {"formula": "GaP", "space_group": "F-43m", "share_of_atoms": 0.167, "formation_energy_eV_per_atom": -0.526, "structure_is_from": "the Materials Project"}], "energy_above_that_mixture_meV_per_atom": -2}, "structure": {"cell": {"a": 6.746, "b": 13.023, "c": 6.162}, "sites": [["Na", "4a", 0, 0, 0.25], ["Na", "8j", 0.1881, 0.3117, 0], ["Ga", "4b", 0.5, 0, 0.25], ["P", "8j", 0.1991, 0.601, 0]], "relaxed_in": "r²SCAN", "before_relaxation": {"source": "a calculated one, made by putting other elements into a structure from the Materials Project or the Crystallography Open Database and relaxing it with the learned potential PET-OMat", "space_group": "Ibam", "cell": {"a": 6.814, "b": 13.094, "c": 6.265}, "sites": [["Na", "4a", 0, 0, 0.25], ["Na", "8j", 0.1823, 0.3097, 0], ["Ga", "4b", 0.5, 0, 0.25], ["P", "8j", 0.1996, 0.6005, 0]]}}, "notes_on_the_results": {"notes": ["Through its 4 P, Na1 shares edges with 2 Na and 2 Ga, and corners with 16 Na (Na–P–Na 71 to 146°) and 4 Ga. Through its 4 P, Na2 shares edges with 4 Na and 2 Ga, and corners with 12 Na (Na–P–Na 71 to 146°) and 4 Ga. Through its 4 P, Ga shares edges with 6 Na and 2 Ga, and corners with 12 Na.", "The formation energy is relative to bcc Na, α-Ga and black P (measured enthalpies usually start from red P or else from white P, which lies higher).", "Another structure of this formula, one built by analogy with a form of Na₃InP₂, in space group P2_1/c, lies 3 meV per atom below the crystal, which counts as a tie, and its volume is about 11% smaller.", "The relaxed crystal is itself among the listed phases, one built by analogy with a form of Na₃AlP₂.", "No moments survive from a start with parallel spins.", "The band gap is indirect, from a point near k = (0, 0, 0.5) to a point near k = (0, 1, 0.23). At their nearest, the two edges' k-points lie 0.28 Å⁻¹ apart. The least direct gap lies at a point near k = (0, 1, 0.23). Here k is in the reciprocal axes of the conventional cell."]}, "run_times": {"relaxation_and_ground_state": ["The learned potential PET-MAD, first guess at the structure, which DFT may not use (12 atoms): 9 s on 4 vCPUs (Intel Xeon).", "r²SCAN single point, 2 runs (12 atoms): 6 s (32 k-points, spin-polarised) and 9 s (147 k-points) on 4 vCPUs (AMD EPYC).", "r²SCAN relaxation (12 atoms, 32 k-points, 5 steps): 15 s on 4 vCPUs (AMD EPYC).", "r²SCAN single point with band energies, 3 runs (12 atoms, 32 k-points): from 7 s (bands at 15 k-points) to 11 s (bands at 48 k-points) on 4 vCPUs (AMD EPYC), summing to 29 s.", "Together these used 4.5 vCPU-minutes."]}}